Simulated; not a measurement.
{"formula": "Ti4NbNi4P4", "space_group": "I4/m", "property": "electric field gradients and quadrupole couplings", "method": {"name": "r²SCAN", "program": "our DFT code", "known_error": "In our tests on 74 crystals, 83 quadrupole couplings of various elements lay typically 10% from the measured ones, and within 25% four times in five, though small ones can be far off."}, "notes": ["The gradients are for atoms at rest. Vzz is the tensor's principal value of largest size. A coupling is the size of eQVzz/h, for the isotope's tabulated quadrupole moment Q (Stone, IAEA, INDC(NDS)-0833, 2021).", "The gradient at Ni is less sure than the known error says. In our repeats of gradients over 0.3 × 10²¹ V/m² that passed our other checks, our DFT code's and VASP's sizes differed by over a quarter at 17 of 48 sites of Ni and 12 of 44 of Ir, against 4% of all others."], "caution": "Some of these results are doubtful; see the notes after them.", "structure": {"cell": {"a": 9.791, "c": 3.491}, "sites": [["Ti", "8h", 0.3003, 0.3723, 0], ["Nb", "2a", 0, 0, 0], ["Ni", "8h", 0.1088, 0.5837, 0], ["P", "8h", 0.0598, 0.2558, 0]], "relaxed_in": "r²SCAN", "starting_structure": "a calculated one, made by putting other elements into a structure from the Materials Project or the Crystallography Open Database and relaxing it with the learned potential PET-OMat"}, "values": {"sites": {"Ti": {"Vzz_1e21_V_per_m2": -2.41, "asymmetry": 0.06, "isotope": "49Ti", "quadrupole_coupling_size_MHz": 14.4, "highest_NQR_line_MHz": 3.08}, "Nb": {"Vzz_1e21_V_per_m2": -1.62, "asymmetry": 0.0, "Vzz_axis": "along c", "isotope": "93Nb", "quadrupole_coupling_size_MHz": 12.6, "highest_NQR_line_MHz": 2.09}, "Ni": {"Vzz_1e21_V_per_m2": 2.69, "asymmetry": 0.17, "isotope": "61Ni", "quadrupole_coupling_size_MHz": 10.5, "highest_NQR_line_MHz": 5.29}, "P": {"Vzz_1e21_V_per_m2": 0.58, "asymmetry": 0.04}}}, "ground_state": {"method": "r²SCAN", "program": "our DFT code", "energy_above_hull_meV_per_atom": 0, "magnetic_order": "none"}, "notes_on_the_results": {"notes": ["By Löwdin's projections, Nb's d orbitals hold 4.53 electrons, and dxy + dx²−y² − (dxz + dyz)/2 − dz² is −0.03, with z along the axis of Vzz. These counts move charge from anions to cations, so they compare only between sites with like neighbours, and to about 0.03 electron. A positive imbalance makes Vzz more positive, but uneven p orbitals, which aren't counted, often outweigh it.", "At Ti, Ni and P, a coarser mesh of k-points may change the gradient by up to a quarter, or by 0.04 × 10²¹ V/m² where it is small."]}, "run_times": {"this_property": ["Our DFT code, r²SCAN single point with electric field gradients, 2 runs (13 atoms): 13 s (648 k-points) and 22 s (1,296 k-points) on 16 vCPUs (AMD EPYC).", "Our DFT code, r²SCAN single point (13 atoms, 648 k-points): 17 s on 16 vCPUs (AMD EPYC).", "Together these used 14 vCPU-minutes."]}}